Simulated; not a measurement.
{"title": "PH* → P* + H*, bridging the two atoms of one dimer (Ge and Ge) on Ge(001)-2×1", "sort": "decomposition of an adsorbed fragment", "process": "epitaxy on Ge from the vapour, or its doping, pretreatment or contamination", "equation": "PH* → P* + H*", "surface": "Ge(001)-2×1: rows of dimers, eight to a cell. It is clean but for the reacting site. The site is the two atoms of one dimer (Ge and Ge), which the group bridges. In the equation, * marks a group on the surface.", "series": [{"series": "decomposition of an adsorbed fragment, as the reaction changes (crystal: Ge; face: (001)-2×1; cover of the other sites: none; bridging the two atoms of one dimer (Ge and Ge))", "what_changes": "the reaction", "here": "PH* → P* + H*"}, {"series": "decomposition of an adsorbed fragment, as the crystal changes (reaction: PH* → P* + H*; face: (001)-2×1; cover of the other sites: none; site: the two atoms of one dimer, bridged)", "what_changes": "the crystal", "here": "Ge, bridging the two atoms of one dimer (Ge and Ge)"}, {"series": "decomposition of an adsorbed fragment, as the site changes (reaction: PH* → P* + H*; crystal: Ge; face: (001)-2×1; cover of the other sites: none)", "what_changes": "the site", "here": "bridging the two atoms of one dimer (Ge and Ge)"}], "method": {"slab": "The slab has 7 atomic layers, and was built at the bulk's r²SCAN+rVV10 lattice constants. Its lowest two layers are held, as is the underside's ending of H. The top's reconstruction and cover were chosen, and weren't tested against others. For this record DFT relaxed all but the 64 held atoms of the slab's 146 (Ge₁₁₂PH₃₃), in a periodic cell of 16.00 by 16.00 Å at 90° (2.56 nm²) that is 25 Å high.", "dft": "Plane-wave PAW DFT in our DFT code, with a cutoff of 510 eV (around which the plane waves fade out), the single k-point (0.25, 0.25), Gaussian smearing of 0.02 eV and a dipole correction. Structures were converged on r²SCAN+rVV10's own forces, to 0.03 eV/Å unless a doubt says otherwise, by our optimiser, in which a learned potential only chooses the next point. Each energy is then a single point with a search for lower electronic states, magnetic ones included. The values in HSE06-D3(BJ), rev-vdW-DF2 and RPBE are such single points on r²SCAN+rVV10's structures, and not those methods' own minima or saddles. RPBE has no dispersion term, so can put a state that dispersion binds, as it does a large adsorbed molecule, far too high. The values on a finer k-mesh are single points on the same structures. VASP 6.6.1 repeated r²SCAN+rVV10's single points, with its own PAW datasets and a cutoff of 600 eV.", "search": "Paths were searched with the potential PET-MAD (PET-MAD-S 1.6, learned from r²SCAN without spin), with D3(BJ) added. From 4 choices of reacting atoms it relaxed 98 poses with the bonds half made, tried to climb from 4 of them to saddles, and drove the bonds from 10 other starts, and found 12 paths, repeats included. 3 of the lowest paths were then tried in DFT. The record gives one that runs downhill from the gas if there is one, and otherwise the lowest, preferring those without side reactions. Each saddle has a negative curvature in DFT, and was followed down on both sides. A lower path, or another reaction altogether, may exist.", "zero_point_terms": "They are harmonic, from the vibrations of 8 atoms at and around the reacting bonds, with all the others held. Each is for r²SCAN+rVV10's own states, and needn't suit a method whose value is between others.", "warnings": "The optimiser's points go through the program's interface for dynamics, which can warn of a trajectory's energy whenever the search jumps to an unrelated structure. A real change of electronic state at a given structure shows against its single point, and is then listed as a doubt."}, "known_errors": ["This sort of step missed our check against measurements. Against a barrier that we estimated from the measured lifetime of SiH₃ on Si(001) and an assumed prefactor, with zero-point terms added and the lowest of our mechanisms, r²SCAN+rVV10 was 0.34 eV too low (36% of its size). On the same structures the error was 0.34 eV (37%) in HSE06-D3(BJ), 0.53 eV (56%) in rev-vdW-DF2, 0.40 eV (43%) in RPBE.", "In 94 random steps of this kind, a second search with two to four times the tries found a path more than 0.1 eV lower, or one with no barrier, in 6, where barriers averaged 1.0 eV. Six slower ones hadn't ended, and neither search can find a mechanism that wasn't among its routes.", "On our structures, mostly of non-metals, VASP's single points repeated 133 of r²SCAN+rVV10's barriers to 0.008 eV on average (1% of their mean size), and 159 reaction energies to 0.012 eV (1%). A finer k-mesh moved such values by under 0.01 eV on average (under 1%), and by 0.17 eV at most.", "Energies are electronic ones, extrapolated to no smearing, with no zero-point, thermal or entropy terms and no spin–orbit coupling. They hold for this slab and coverage, and the slab's size wasn't varied for this case."], "doubts": ["Some of these results are doubtful; see the notes after them."], "reacting_bonds": {"site_and_mechanism": "the group's H moves to a surface Ge atom that is two bonds from its site", "bonds_to_form": ["H146–Ge8"], "bonds_to_break": ["P145–H146"]}, "outcome": "One saddle was found on the path.", "values": [{"quantity": "barrier", "definition": "The energy of the saddle less that of the surface before the step.", "eV": {"r²SCAN+rVV10": 1.24, "HSE06-D3(BJ)": 1.32, "rev-vdW-DF2": 1.06, "RPBE": 1.08, "r²SCAN+rVV10 on a finer k-mesh": 1.24, "r²SCAN+rVV10 in VASP": 1.24}, "agreement": "The slab's 3 methods with dispersion span 0.26 eV, or 21% of r²SCAN+rVV10's value.", "zero_point_term_to_add_eV": {"r²SCAN+rVV10": -0.09}}, {"quantity": "reverse barrier", "definition": "The energy of the saddle less that of the path's end.", "eV": {"r²SCAN+rVV10": 0.61, "HSE06-D3(BJ)": 0.6, "rev-vdW-DF2": 0.44, "RPBE": 0.48, "r²SCAN+rVV10 on a finer k-mesh": 0.61, "r²SCAN+rVV10 in VASP": 0.6}, "agreement": "The slab's 3 methods with dispersion span 0.17 eV, or 28% of r²SCAN+rVV10's value.", "zero_point_term_to_add_eV": {"r²SCAN+rVV10": -0.07}}, {"quantity": "reaction energy", "definition": "The energy of the path's end less that of the surface before the step. It's negative where the step releases energy. The product is the minimum in which this path ends, and may not be the lowest.", "eV": {"r²SCAN+rVV10": 0.63, "HSE06-D3(BJ)": 0.72, "rev-vdW-DF2": 0.62, "RPBE": 0.6, "r²SCAN+rVV10 on a finer k-mesh": 0.63, "r²SCAN+rVV10 in VASP": 0.65}, "agreement": "The slab's 3 methods with dispersion agree on the sign, and span 0.10 eV, or 16% of r²SCAN+rVV10's value. RPBE, without dispersion, has the same sign as r²SCAN+rVV10.", "zero_point_term_to_add_eV": {"r²SCAN+rVV10": -0.02}}, {"quantity": "reaction energy to the lowest product found", "definition": "The same equation's energy, to the lowest product found, which DFT relaxed from a like state that this or another case had reached on the same face. This case's series take this value. In it Ge15 is bonded to H146, Ge27, Ge31 and Ge16; P145 is bonded to Ge11 and Ge12; H146 is bonded to Ge15.", "eV": {"r²SCAN+rVV10": 0.27, "HSE06-D3(BJ)": 0.32, "rev-vdW-DF2": 0.19, "RPBE": 0.26, "r²SCAN+rVV10 on a finer k-mesh": 0.27, "r²SCAN+rVV10 in VASP": 0.28}, "agreement": "The slab's 3 methods with dispersion agree on the sign, and span 0.13 eV, or 48% of r²SCAN+rVV10's value. RPBE, without dispersion, has the same sign as r²SCAN+rVV10."}], "rate_constants": {"about": "log₁₀ of rates in s⁻¹ over one saddle at one site, by harmonic transition-state theory. Each takes its method's energies, and r²SCAN+rVV10's quantum vibrations of the atoms that the zero-point terms cover, with those under 50 cm⁻¹ raised to that. The spread is that of the methods with dispersion. It isn't the whole error, since tunnelling, other paths, anharmonic motion and the other atoms' entropy are left out. None is given where a barrier is too low for the theory, or from a molecule that the method binds by under 3kT. They haven't been checked against measurements, and aren't rates of growth or etching.", "tables": [{"of": "From the surface before the step over the saddle.", "rates": [{"celsius": 300, "log10_per_second": {"r²SCAN+rVV10": 2.7, "HSE06-D3(BJ)": 2.0, "rev-vdW-DF2": 4.4, "RPBE": 4.2}, "spread_in_decades": 2.4}, {"celsius": 400, "log10_per_second": {"r²SCAN+rVV10": 4.3, "HSE06-D3(BJ)": 3.7, "rev-vdW-DF2": 5.7, "RPBE": 5.5}, "spread_in_decades": 2.0}, {"celsius": 500, "log10_per_second": {"r²SCAN+rVV10": 5.4, "HSE06-D3(BJ)": 4.9, "rev-vdW-DF2": 6.6, "RPBE": 6.5}, "spread_in_decades": 1.7}]}, {"of": "Backwards from the path's end over the saddle.", "rates": [{"celsius": 300, "log10_per_second": {"r²SCAN+rVV10": 7.8, "HSE06-D3(BJ)": 7.9, "rev-vdW-DF2": 9.4, "RPBE": 9.0}, "spread_in_decades": 1.6}, {"celsius": 400, "log10_per_second": {"r²SCAN+rVV10": 8.6, "HSE06-D3(BJ)": 8.7, "rev-vdW-DF2": 9.9, "RPBE": 9.6}, "spread_in_decades": 1.3}, {"celsius": 500, "log10_per_second": {"r²SCAN+rVV10": 9.1, "HSE06-D3(BJ)": 9.2, "rev-vdW-DF2": 10.3, "RPBE": 10.0}, "spread_in_decades": 1.2}]}]}, "states": {"about": "All of these are r²SCAN+rVV10's, unless a key names another method. An atom's number is its place in the cell, and a bonded neighbour is any atom within about 1.3 times the sum of the covalent radii, which at a saddle can be a mere contact. Energies count from the surface before the step, with any arriving gas far away. An imaginary wavenumber is from DFT's curvature along a direction that the optimiser's model gave, so its size is a lower limit. Stiff vibrations are the harmonic ones above 1300 cm⁻¹, of the atoms around the reacting bonds alone. Bader's charges are left out where their basins were doubtful, and on a slab with covalent bonds between like atoms, where their signs can mislead. Löwdin's are on another scale, and are too positive by the electrons that their orbitals miss, as their mean shows. A slab's gap and edges are those of the whole thin slab at its k-points, surface states and underside included, so they aren't the material's own. Those points omit Γ, so they can overstate even the slab's gap, and serve only to compare states. The dipole is the whole cell's, and is positive where its positive end is on top.", "in_order": [{"state": "the surface before the step", "is": "a minimum", "energy_eV": 0.0, "lengths_Å": {"H146–Ge8": 5.73, "P145–H146": 1.43}, "stiff_vibrations_per_cm": [2334], "bonded_neighbours_Å": {"Ge8": "Ge7 2.52, Ge24 2.53, Ge20 2.53", "P145": "H146 1.43, Ge11 2.35, Ge12 2.39", "H146": "P145 1.43"}, "loewdin_charges_e": {"Ge8": -0.08, "P145": -0.02, "H146": 0.05, "mean of all atoms": 0.03}, "gap_eV": {"r²SCAN+rVV10": 0.59, "HSE06-D3(BJ)": 0.93}, "band_edges_from_the_vacuum_eV": {"r²SCAN+rVV10": {"highest_filled": -5.02, "lowest_empty": -4.43}, "HSE06-D3(BJ)": {"highest_filled": -5.11, "lowest_empty": -4.18}}, "dipole_e_Å": -0.15}, {"state": "the path's start", "is": "a minimum", "energy_eV": 0.01, "lengths_Å": {"H146–Ge8": 3.41, "P145–H146": 1.43}, "other_bonds_since_the_reactants": "Ge11–Ge12 parted"}, {"state": "the saddle", "is": "a saddle", "energy_eV": 1.24, "lengths_Å": {"H146–Ge8": 1.66, "P145–H146": 2.24}, "angles_deg": {"P145–H146–Ge8": 138}, "imaginary_wavenumber_per_cm": 592, "stiff_vibrations_per_cm": [1380], "bonded_neighbours_Å": {"Ge8": "H146 1.66, Ge24 2.45, Ge7 2.46, Ge20 2.55", "P145": "Ge12 2.21, Ge11 2.39", "H146": "Ge8 1.66"}, "loewdin_charges_e": {"Ge8": 0.02, "P145": -0.15, "H146": 0.01, "mean of all atoms": 0.03}, "gap_eV": {"r²SCAN+rVV10": 0.49, "HSE06-D3(BJ)": 0.78}, "dipole_e_Å": -0.21, "other_bonds_since_the_reactants": "Ge11–Ge12 parted"}, {"state": "the path's end", "is": "a minimum", "energy_eV": 0.63, "lengths_Å": {"H146–Ge8": 1.53, "P145–H146": 4.29}, "stiff_vibrations_per_cm": [2068], "bonded_neighbours_Å": {"Ge8": "H146 1.53, Ge24 2.45, Ge20 2.45, Ge7 2.49", "P145": "Ge12 2.19, Ge11 2.29", "H146": "Ge8 1.53"}, "loewdin_charges_e": {"Ge8": 0.13, "P145": -0.21, "H146": 0.0, "mean of all atoms": 0.03}, "gap_eV": {"r²SCAN+rVV10": 0.36, "HSE06-D3(BJ)": 0.68}, "dipole_e_Å": -0.28}]}, "structures": {"about": "Positions in Å of the reacting groups and the atoms that hold them, with the vacuum along +z. The slab is periodic in its plane, so two bonded atoms may be printed a cell apart. The minima and saddles are r²SCAN+rVV10's.", "the path's start": "Ge7 9.01 3.99 14.94; Ge8 11.40 3.98 15.78; Ge11 8.09 8.03 15.70; Ge12 11.48 8.00 15.19; Ge20 11.92 2.13 14.13; Ge24 11.91 5.83 14.13; P145 10.13 8.17 16.99; H146 10.12 6.77 17.27", "the saddle": "Ge7 8.82 3.98 14.86; Ge8 11.19 4.22 15.50; Ge11 8.31 7.88 15.82; Ge12 11.43 7.98 15.26; Ge20 11.95 2.14 14.23; Ge24 11.91 5.98 13.95; P145 10.30 7.39 17.06; H146 11.00 5.28 16.75", "the path's end": "Ge7 8.80 3.99 14.99; Ge8 11.26 4.00 15.32; Ge11 8.36 8.02 15.70; Ge12 11.36 8.06 15.42; Ge20 11.94 2.00 14.06; Ge24 11.94 6.03 14.14; P145 10.09 7.92 17.20; H146 11.64 3.94 16.81"}, "notes_on_the_results": {"doubts": ["As relaxed, the path's start differs from the surface as it was built and described: it has lost 1 Ge–Ge bond.", "By the path's start, Ge11–Ge12 parted too. The equation doesn't show that, and the energies include it."]}, "run_times": ["relaxations with the learned potential PET-MAD and D3(BJ) (146 atoms): 34 s on 8 vCPUs (Intel Xeon).", "r²SCAN+rVV10 relaxation in our DFT code, with the learned potential PET-MAD choosing the steps, 6 runs (146 atoms): 143 to 468 s each on 16 vCPUs (AMD EPYC, AMD EPYC 9755).", "r²SCAN+rVV10 single point in our DFT code, with a search for lower electronic states, 9 runs (146 atoms): 204 to 1,292 s each on 16 vCPUs (AMD EPYC, AMD EPYC 9755, Intel Xeon, Intel Xeon 6975P-C).", "search for the step's paths with the learned potential PET-MAD and D3(BJ) (146 atoms): 3,640 s on 16 vCPUs (AMD EPYC).", "r²SCAN+rVV10 search for saddles and their ends in our DFT code, with the learned potential PET-MAD choosing the steps (146 atoms): 6,863 s on 16 vCPUs (AMD EPYC).", "rev-vdW-DF2 single point in our DFT code, with a search for lower electronic states, 2 runs (146 atoms): 213 to 487 s each on 16 vCPUs (AMD EPYC 9755, Intel Xeon).", "RPBE single point in our DFT code, with a search for lower electronic states, 2 runs (146 atoms): 308 to 341 s each on 16 vCPUs (AMD EPYC 9755, Intel Xeon).", "HSE06-D3(BJ) single point in our DFT code, with a search for lower electronic states, 2 runs (146 atoms): 36 to 38 s each on one H100.", "r²SCAN+rVV10 single point in our DFT code, with a search for lower electronic states, 2 runs (146 atoms): 767 to 1,225 s each on 60 vCPUs (AMD EPYC, Intel Xeon).", "rev-vdW-DF2 single points on 2 structures in our DFT code, with a search for lower electronic states (146 atoms): 1,252 s on 16 vCPUs (Intel Xeon).", "RPBE single points on 2 structures in our DFT code, with a search for lower electronic states (146 atoms): 448 s on 16 vCPUs (AMD EPYC).", "HSE06-D3(BJ) single points on 2 structures in our DFT code, with a search for lower electronic states (146 atoms): 76 s on one H100.", "r²SCAN+rVV10 single points on 2 structures in our DFT code, with a search for lower electronic states (146 atoms): 2,417 s on 60 vCPUs (Intel Xeon).", "r²SCAN+rVV10 force constants by finite differences in our DFT code, 3 runs (146 atoms): 1,421 to 4,240 s each on 16 vCPUs (AMD EPYC, Intel Xeon).", "search for the lowest product with the learned potential PET-MAD and D3(BJ) (146 atoms): 384 s on 16 vCPUs (AMD EPYC)."]}